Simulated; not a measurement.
{"title": "Si dissolved in hexagonal MoC", "series": ["Guests in hexagonal MoC, between the sites", "Guests in hexagonal MoC, on the C site", "Guests in hexagonal MoC, on the Mo site", "Si in conducting carbides, between the sites", "Si in conducting carbides, on a metal's site", "Si in conducting carbides, on a non-metal's site"], "method": "Plane-wave PAW DFT in our DFT code, in a neutral periodic cell of the ideal crystal, of fixed size, at 0 K, with no zero-point energy or spin–orbit coupling. The learned potential PET-OMat-S 1.0 proposed starting structures, and gives none of the values. r²SCAN relaxed them with quicker settings: a 2×2×2 k-mesh, a smearing of 0.2 eV, coarser grids, larger cores for a host's late metals, and plane waves that fade out around 390 eV. r²SCAN's energies are single points at those structures, on a 6×6×6 mesh (interpolated from a coarser one) with that cutoff at 450 eV and a search for lower electronic and magnetic states, and are extrapolated from a smearing of 0.1 eV to none. PBEsol, RPBE and optB86b-vdW gave single points on the coarse mesh, with spin only where r²SCAN has moments and with those structures stretched to each one's own lattice, and take r²SCAN's correction for the mesh.", "definitions": "A solution energy is that of putting one guest atom in the crystal, and is positive where that costs energy. The guest comes from diamond-cubic Si. A removed host atom goes to a reservoir at either of two limits. Each is where the host meets that pure element (body-centred cubic Mo; diamond) or, if that comes first, where the other element's vacancies cost nothing. Each method has its own limits, which are named as in r²SCAN. These are outer bounds, which ignore antisites, the host's other compounds and any that the guest would form. A relaxation volume is by how much the defect would swell the crystal at a fixed shape (which the bulk modulus also assumes), from the cell's pressure. The strain energy is roughly what that swelling would take off the solution energy, and hasn't been taken off. A route's highest saddle includes the making of any vacancy, and so is its activation energy in equilibrium, along its easiest direction. Routes and sites that aren't listed aren't compared, and may be lower.", "known_errors": "These solution energies haven't been checked against measurements. Interstitials' barriers in compounds haven't been checked against measurements. In compounds, activation energies were on average 51% off the measured ones, and 9 of 10 were too high. That misses our mark for the values. In tests, a final mesh 1.6 times as dense moved 9 solution energies by 0.03 eV on average (0.9% of their size, and 0.06 eV at most). Cells of twice the size moved 15 solution energies by 0.05 eV on average (1.4% of their size, and 0.19 eV at most). VASP in our DFT code's place moved 9 solution energies by 0.01 eV on average (0.3% of their size, and 0.03 eV at most).", "host": {"name": "hexagonal MoC", "structure": "WC type", "space_group": "P-6m2 (187)", "r²SCAN lattice constants, Å": [2.912, 2.912, 2.817], "r²SCAN bulk modulus, GPa": 365, "supercell": "128 sites, at least 11.27 Å from their images", "formation energy, eV per atom": {"r²SCAN": -0.21, "PBEsol": -0.23, "RPBE": -0.18, "optB86b-vdW": -0.23}, "r²SCAN mean Bader charges, e": {"Mo": 1.34, "C": -1.34}, "r²SCAN chemical potentials, in eV from the pure elements'": {"Mo-rich": {"Mo": 0.0, "C": -0.43}, "C-rich": {"Mo": -0.43, "C": 0.0}}}, "sites": {"on the Mo site": {"solution energy, eV": {"against pure Mo": {"r²SCAN": 4.13, "PBEsol": 3.85, "RPBE": 3.87, "optB86b-vdW": 4.01}, "Mo-rich": {"r²SCAN": 4.13, "PBEsol": 3.85, "RPBE": 3.87, "optB86b-vdW": 4.01}, "C-rich": {"r²SCAN": 3.7, "PBEsol": 3.4, "RPBE": 3.51, "optB86b-vdW": 3.56}}, "agreement": "r²SCAN, PBEsol, RPBE and optB86b-vdW put its value against pure Mo from 3.85 to 4.13 eV, a spread of 7% of r²SCAN's value.", "in r²SCAN": {"guest's nearest atoms' distances, Å": {"C": [2.08, 2.08, 2.09, 2.09, 2.61, 2.61], "Mo": [2.6, 2.61]}, "guest's Bader charge, e": 1.86, "guest's Bader volume, Å³": 7.6, "guest's moment, μB": 0.0, "relaxation volume, Å³": -0.8, "those distances in the perfect crystal, Å": {"C": [2.19, 2.19, 2.19, 2.19, 2.19, 2.19], "Mo": [2.82, 2.82]}, "guest's distance from the site, Å": 0.4, "largest move of a host atom, Å": 0.11, "strain energy of the fixed cell, eV": 0.0, "atoms around the guest (x y z from it, Å)": "C -1.13 -1.03 1.42; C -1.13 -1.03 -1.42; C 0.33 1.50 1.41; C 0.33 1.50 -1.42; Mo -2.60 -0.18 0.00; Mo -1.14 2.34 0.00; C 1.88 -1.08 -1.46; C 1.88 -1.08 1.46; Mo 0.36 -0.20 2.77; Mo 0.36 -0.20 -2.77; Mo -1.12 -2.72 0.00; Mo 1.81 2.33 0.00; Mo 1.80 -2.71 0.00; Mo 3.25 -0.20 0.00; C -2.58 1.50 -1.41; C -2.58 1.50 1.41"}}, "on the C site": {"solution energy, eV": {"against pure C": {"r²SCAN": 2.9, "PBEsol": 2.73, "RPBE": 2.69, "optB86b-vdW": 2.8}, "Mo-rich": {"r²SCAN": 2.48, "PBEsol": 2.28, "RPBE": 2.32, "optB86b-vdW": 2.35}, "C-rich": {"r²SCAN": 2.9, "PBEsol": 2.73, "RPBE": 2.69, "optB86b-vdW": 2.8}}, "agreement": "r²SCAN, PBEsol, RPBE and optB86b-vdW put its value against pure C from 2.69 to 2.90 eV, a spread of 7% of r²SCAN's value.", "in r²SCAN": {"guest's nearest atoms' distances, Å": {"Mo": [2.31, 2.31, 2.31, 2.31, 2.31, 2.31], "C": [2.82, 2.82, 2.93, 2.93, 2.93, 2.93, 2.93, 2.93]}, "guest's Bader charge, e": 0.26, "guest's Bader volume, Å³": 10.3, "guest's moment, μB": 0.0, "relaxation volume, Å³": 9.8, "those distances in the perfect crystal, Å": {"Mo": [2.19, 2.19, 2.19, 2.19, 2.19, 2.19], "C": [2.82, 2.82]}, "guest's distance from the site, Å": 0.0, "largest move of a host atom, Å": 0.12, "strain energy of the fixed cell, eV": 0.08, "atoms around the guest (x y z from it, Å)": "Mo -1.55 0.89 -1.47; Mo -1.55 0.89 1.47; Mo 1.55 0.89 -1.47; Mo 1.55 0.89 1.47; Mo 0.00 -1.79 1.47; Mo 0.00 -1.79 -1.47; C 0.00 0.00 2.82; C 0.00 0.00 -2.82; C -2.93 0.01 0.00; C -1.48 2.53 0.00; C 1.48 2.53 0.00; C 2.93 0.01 0.00; C 1.45 -2.54 0.00; C -1.45 -2.54 0.00"}}, "added, as an interstitial": {"solution energy, eV": {"r²SCAN": 4.5, "PBEsol": 4.48, "RPBE": 4.53, "optB86b-vdW": 4.6}, "agreement": "r²SCAN, PBEsol, RPBE and optB86b-vdW put it from 4.48 to 4.60 eV, a spread of 3% of r²SCAN's value.", "in r²SCAN": {"form": "The guest lies off the sites, 1.68 Å from the nearest.", "guest's nearest atoms' distances, Å": {"C": [1.81, 1.81, 1.81], "Mo": [2.32, 2.32, 2.32, 2.32, 2.32, 2.32]}, "guest's Bader charge, e": 1.85, "guest's Bader volume, Å³": 5.4, "guest's moment, μB": 0.0, "relaxation volume, Å³": 13.5, "atoms around the guest (x y z from it, Å)": "C 1.56 0.90 0.00; C -1.56 0.90 0.00; C 0.00 -1.81 0.00; Mo 1.54 -0.89 -1.49; Mo 0.00 1.78 -1.49; Mo 1.54 -0.89 1.49; Mo -1.54 -0.89 -1.49; Mo 0.00 1.78 1.49; Mo -1.54 -0.89 1.49; C 1.48 0.85 -2.84; C 1.48 0.85 2.84; C -1.48 0.85 -2.84; C -1.48 0.85 2.84; C 0.00 -1.71 -2.84; C 0.00 -1.71 2.84; C 0.00 3.39 0.00; C 2.94 -1.70 0.00; C -2.94 -1.70 0.00", "strain energy of the fixed cell, eV": 0.16}}}, "compared": {"Mo-rich": {"lowest of these sites": {"r²SCAN": "C site", "PBEsol": "C site", "RPBE": "C site", "optB86b-vdW": "C site"}, "each route's highest saddle over the guest on its lowest site, eV": {"as an interstitial": {"r²SCAN": 4.18, "PBEsol": 3.91, "RPBE": 3.99, "optB86b-vdW": 4.09}, "by Mo vacancies": {"r²SCAN": 9.54, "PBEsol": 10.12, "RPBE": 9.1, "optB86b-vdW": 9.9}, "by C vacancies": {"r²SCAN": 4.06, "PBEsol": 3.87, "RPBE": 3.61, "optB86b-vdW": 3.89}}, "lowest of these routes": {"r²SCAN": "by C vacancies", "PBEsol": "by C vacancies", "RPBE": "by C vacancies", "optB86b-vdW": "by C vacancies"}}, "C-rich": {"lowest of these sites": {"r²SCAN": "C site", "PBEsol": "C site", "RPBE": "C site", "optB86b-vdW": "C site"}, "each route's highest saddle over the guest on its lowest site, eV": {"as an interstitial": {"r²SCAN": 3.76, "PBEsol": 3.46, "RPBE": 3.62, "optB86b-vdW": 3.63}, "by Mo vacancies": {"r²SCAN": 8.26, "PBEsol": 8.77, "RPBE": 8.0, "optB86b-vdW": 8.54}, "by C vacancies": {"r²SCAN": 4.49, "PBEsol": 4.32, "RPBE": 3.97, "optB86b-vdW": 4.34}}, "lowest of these routes": {"r²SCAN": "as an interstitial", "PBEsol": "as an interstitial", "RPBE": "as an interstitial", "optB86b-vdW": "as an interstitial"}}}, "run_times": ["r²SCAN relaxation of the perfect supercell, in our DFT code (128 atoms): 54 s on 16 vCPUs (AMD EPYC).", "r²SCAN single points at the full cutoff, on the fine mesh with a search for lower electronic states, and on the coarse mesh, in our DFT code, 6 runs (128 to 129 atoms): 450 to 1,897 s each on 16 vCPUs (AMD EPYC, Intel Xeon).", "single points in PBEsol, RPBE, optB86b-vdW, in our DFT code, 4 runs (128 to 129 atoms): 96 to 1,434 s each on 8 vCPUs (AMD EPYC, Intel Xeon).", "relaxations of a reference crystal or molecule in each functional, in our DFT code, 8 runs (1 to 8 atoms): 5 to 15 s each on 8 vCPUs (AMD EPYC).", "a search for single sites' forms with the learned potential PET-OMat-S 1.0, which only proposes structures, 2 runs (128 atoms): 46 to 78 s each on 4 vCPUs (AMD EPYC, Intel Xeon).", "r²SCAN relaxations of one site, in our DFT code, 2 runs (128 atoms): 51 to 111 s each on 8 vCPUs (AMD EPYC).", "a search for forms and paths with the learned potential PET-OMat-S 1.0, which only proposes structures (129 atoms): 885 s on 8 vCPUs (Intel Xeon).", "a stretch of the search for the lowest path, which is many r²SCAN relaxations and elastic bands, in our DFT code, 2 runs (129 atoms): 2,415 to 3,612 s each on 16 vCPUs (AMD EPYC, Intel Xeon).", "single points in HSE06, in our DFT code (129 atoms): 45 s on one H100."]}